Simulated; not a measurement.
{"property": "core-level binding energies and their shifts (XPS)", "surface": "amorphous InGaZnO₄ with 6.9 OH per nm²", "species": "MoF6 (molybdenum hexafluoride), after a reaction on the surface. It has become F6MoO (with O from the slab, bonded to the surface's In and Zn). Within the slab 1 In–O, 2 Zn–O and 1 O–H bonds opened and 1 O–H bond formed.", "structure_from": "r²SCAN+rVV10 in our DFT code relaxed it, after a search with a learned potential. That search was for the whole adsorbate and met this product on the way, so other products may lie lower, and the barrier to it wasn't calculated. In that functional it lies at -2.56 eV from the clean slab and the free adsorbate.", "series": ["Core levels of the products of the adsorption of compounds of Mo on amorphous InGaZnO₄ with 6.9 OH per nm², changing the ligands", "Core levels of the products of the adsorption of the compounds MF6 on amorphous InGaZnO₄ with 6.9 OH per nm², changing the central atom M", "Core levels of the products of the adsorption of MoF6 on hydroxylated amorphous oxides, changing the oxide"], "slab": "The slab was cut from a glass that the learned potential PET-MAD-S 1.6 quenched from the melt, and that r²SCAN+rVV10 relaxed to zero stress. Its lower part is held, and carries three split water molecules. That potential placed the water, and annealed the slab, and r²SCAN+rVV10 then chose among several forms. Here its cell has 55 O, 12 Zn, 12 In, 12 Ga, 14 H, Mo and 6 F in all, on 1.16 nm², which makes 0.86 of the added species per nm². This is one patch of 1.2 nm² of one glass, whose sites differ from each other and from other patches'. The clean face is metastable, as a rearranged form of a slab of 105 atoms lies about 0.4 eV lower in r²SCAN+rVV10.", "definition": "A binding energy is the energy that takes one electron out of that atom's core shell, with the other electrons relaxed and the nuclei held, as in the main line of an X-ray photoelectron spectrum (XPS). It counts from the clean face's vacuum level, with the substrate's own lines held where they are on the clean face, as spectra are aligned in practice. A measured spectrum counts from the sample's Fermi level, and so lies several eV lower, so it's the distances between the lines here, the substrate's included, that compare with one. A shift is this line less the other, so that a positive one is a higher binding energy. Its initial-state part is the change in the depth of the shell's Kohn–Sham level without a hole, and its final-state part is the rest, which is negative where the hole is better screened. Satellites, multiplets and vibrations are left out.", "method": "Plane-wave PAW DFT in VASP 6.6.1, in r²SCAN, HSE06 and PBEsol, all on that one structure, with a cutoff of 450 eV, real-space projectors, Gaussian smearing of 0.05 eV, the Γ point, and the Coulomb kernel cut off across the vacuum. The PAW files are O, Zn, In_d, Ga_d, H, Mo_sv and F. Each energy is the difference of two self-consistent total energies, with and without the hole (ΔSCF). The hole is spherical and has no spin, and the rest of the core is frozen. The runs have no spin. The electron leaves the slab. Our own classical correction turns the thin slab, with a hole in every cell, into a thick solid with one hole. It treats the hole as a charge in a layered dielectric (after Komsa and Pasquarello, Phys. Rev. Lett. 110, 095505, 2013), whose permittivity is the slab's own answer to a field in r²SCAN. With a hole the bands' fillings are held, with few or no empty bands, so VASP's warnings of too few bands and of their order are expected. The energy is minimised until a step gains under 3 meV, or for at most 16 steps (twice, if those still gain over 30), in PBEsol from the ground state's orbitals, and then in each other functional from the last one's. That aims at the state which grows out of the ground state, though where the hole pulls an empty level down, electrons can drift into it. Charges are Bader's, from critic2, and count the hole's own. They're only a rough guide to a shift, since a hole makes its atom's basin swell, and the border between two atoms of one element moves easily. So a species' gain of Bader electrons overstates what the hole draws from the slab, most of all where its atom is bonded to the surface. A bond here is a distance within about 0.4 Å of the sum of two covalent radii.", "scale": "", "known_errors": "Our lab check was on OH, water and small molecules on oxides, half of them on TiO₂. r²SCAN missed 14 measured shifts between two lines of one element in one sample by 0.30 eV on average, or 11% of their mean size (HSE06 by 0.31 eV and PBEsol by 0.29 eV), and by 1.1 at most, and had the right sign in 14 of the 14 of 0.2 eV or more. It missed 4 distances between lines of unlike elements by 0.34 eV on average, or 0.16% (HSE06 by 0.26 eV and PBEsol by 0.53 eV), and by 0.5 at most. That met our own marks. It had no case like this one, with such a species on this sort of substrate, so these values' errors may be larger. A transition metal's own line in a compound is less sure: r²SCAN missed 6 measured shifts of Ti, Cr, Fe and Co between gases by 0.45 eV on average, or 18% (HSE06 by 0.30 eV). The scale of Mo, In, Zn and Ga is set in a metallic crystal, and carries over to other materials less well. On such scales r²SCAN's binding energies of gases were off from measurements by -0.1 to +0.1 eV for Sn, -1.2 to -0.3 eV for Ti, -1.1 to -0.3 eV for Cr, +0.3 to +0.4 eV for Fe and +0.2 to +0.9 eV for Co (at most 0.3%), and no other element was tested. A distance between such a line and another element's has that error too, and shifts between like compounds should be surer. On the molecules by which we chose the PAW files, r²SCAN's shifts differed on average from those of all-electron PySCF, whose whole core relaxes, by 0.17 eV for Mo (3%; 4 molecules; 0.04 eV in the final-state part alone), 0.03 eV for F (3%; 8 molecules; 0.01 eV in the final-state part alone), 0.04 eV for In (2%; 3 molecules; 0.08 eV in the final-state part alone), 0.14 eV for Zn (6%; 3 molecules; 0.29 eV in the final-state part alone), 0.03 eV for O (2%; 8 molecules; 0.05 eV in the final-state part alone) and 0.04 eV for Ga (2%; 4 molecules; 0.29 eV in the final-state part alone). In tests on a few insulators and semiconductors, a line moved by 0.03 eV on average and 0.16 at most with the holes twice as far apart, at the same coverage (21 holes, in PBEsol); by 0.03 eV on average and 0.10 at most with a thicker slab (9 holes, in PBEsol); by 0.01 eV on average and 0.08 at most with a finer k-mesh (15 holes, in PBEsol); by 0.03 eV on average and 0.13 at most with a cutoff of 600 eV and exact projectors (9 holes, in r²SCAN). Between our thin slabs of one compound, the distance of the substrate's own lines from each other varies by up to about 0.4 eV (0.7 in SrTiO₃). No shift of a surface species from a free molecule was checked against measurements, and such a one also has the error of the face's vacuum level. The lines are for this coverage, and include the field of the species in the other cells. In three PBEsol tests outside metals, a quarter of the coverage moved a line by 0.14 to 0.37 eV, or 14 to 27% of the species' change to the vacuum level. A line also depends on its structure: bonds 0.02 Å shorter moved one molecule's Hf 4f by 0.22 eV.", "not_calculated": "The lines of 2 further sorts of atom in or beside the species.", "substrate": {"about": "Its own lines are of a hole on one atom near the clean slab's middle, which is only 5 Å under its outermost atoms, moved by their initial-state shifts to the mean of that element's atoms there.", "binding_energy_eV": {"In 3d5/2": {"r²SCAN": 448.97, "HSE06": 449.05, "PBEsol": 448.82}, "Ga 2p3/2": {"r²SCAN": 1121.72, "HSE06": 1121.84, "PBEsol": 1121.49}, "Zn 2p3/2": {"r²SCAN": 1025.85, "HSE06": 1025.97, "PBEsol": 1025.75}, "O 1s": {"r²SCAN": 534.55, "HSE06": 534.54, "PBEsol": 534.64}}, "standard_deviation_of_those_atoms'_levels_in_r²SCAN_eV": {"In": 0.35, "Ga": 0.36, "Zn": 0.21, "O": 0.43}, "electronic_permittivity_in_the_slab's_middle_in_r²SCAN": 4.0, "change_of_the_vacuum_level_from_the_clean_face's_in_r²SCAN_eV": 0.76}, "lines": [{"line": "Mo 3d5/2", "atom": "Mo1", "which_is": "Mo in F6Mo, bonded to 6 F, and to O of the surface", "atoms_like_it_with_itself": 1, "bond_lengths_ang": {"F": [1.85, 1.92, 1.99, 2.02, 2.07, 2.07], "surface O": [1.66]}, "height_over_the_clean_face's_outermost_heavy_atom_ang": 1.2, "doubt": "Its energy was slow to settle, probably as electrons drifted into a level that the hole pulls down. So every functional's value may include some or all of that transfer, and a measured line may be split, or lie higher. The functionals differ by over 1 eV, which is far more than usual.", "binding_energy_eV": {"r²SCAN": 238.89, "HSE06": 240.08, "PBEsol": 238.42}, "shifts": [{"from": "free MoF6's Mo bonded to 6 F", "eV": {"r²SCAN": -4.78, "HSE06": -4.75, "PBEsol": -4.49}, "initial-state_part_in_r²SCAN_eV": -2.55, "final-state_part_in_r²SCAN_eV": -2.23}], "in_r²SCAN": {"bader_charge_without_and_with_the_hole_e": [3.0, 2.68], "species'_gain_of_bader_electrons_with_the_hole": 0.8, "correction_for_the_hole's_images_already_included_eV": 2.75}}, {"line": "F 1s", "atom": "F2", "which_is": "F in F6Mo, bonded to Mo, and to In of the surface", "atoms_like_it_with_itself": 2, "bond_lengths_ang": {"Mo": [2.07], "surface In": [2.31]}, "height_over_the_clean_face's_outermost_heavy_atom_ang": -0.3, "binding_energy_eV": {"r²SCAN": 689.69, "HSE06": 689.71, "PBEsol": 689.52}, "shifts": [{"from": "free MoF6's F bonded to Mo", "eV": {"r²SCAN": -3.45, "HSE06": -3.5, "PBEsol": -3.57}, "initial-state_part_in_r²SCAN_eV": -2.37, "final-state_part_in_r²SCAN_eV": -1.08}], "in_r²SCAN": {"bader_charge_without_and_with_the_hole_e": [-0.75, -0.04], "species'_gain_of_bader_electrons_with_the_hole": 0.27, "range_of_the_like_atoms'_initial-state_shifts_from_this_one_eV": [0.0, 0.3], "correction_for_the_hole's_images_already_included_eV": 2.86}}, {"line": "F 1s", "atom": "F3", "which_is": "F in F6Mo, bonded to Mo, and to Zn of the surface", "atoms_like_it_with_itself": 1, "bond_lengths_ang": {"Mo": [2.07], "surface Zn": [2.06]}, "height_over_the_clean_face's_outermost_heavy_atom_ang": 0.1, "binding_energy_eV": {"r²SCAN": 689.9, "HSE06": 689.92, "PBEsol": 689.78}, "shifts": [{"from": "free MoF6's F bonded to Mo", "eV": {"r²SCAN": -3.24, "HSE06": -3.29, "PBEsol": -3.31}, "initial-state_part_in_r²SCAN_eV": -2.28, "final-state_part_in_r²SCAN_eV": -0.96}], "in_r²SCAN": {"bader_charge_without_and_with_the_hole_e": [-0.72, -0.03], "species'_gain_of_bader_electrons_with_the_hole": 0.21, "correction_for_the_hole's_images_already_included_eV": 2.9}}, {"line": "F 1s", "atom": "F4", "which_is": "F in F6Mo, bonded to Mo", "atoms_like_it_with_itself": 3, "bond_lengths_ang": {"Mo": [1.85]}, "height_over_the_clean_face's_outermost_heavy_atom_ang": 2.6, "doubt": "Its energy was slow to settle, probably as electrons drifted into a level that the hole pulls down. So every functional's value may include some or all of that transfer, and a measured line may be split, or lie higher. ", "binding_energy_eV": {"r²SCAN": 689.88, "HSE06": 689.99, "PBEsol": 689.82}, "shifts": [{"from": "free MoF6's F bonded to Mo", "eV": {"r²SCAN": -3.26, "HSE06": -3.22, "PBEsol": -3.28}, "initial-state_part_in_r²SCAN_eV": -2.14, "final-state_part_in_r²SCAN_eV": -1.12}], "in_r²SCAN": {"bader_charge_without_and_with_the_hole_e": [-0.56, 0.06], "species'_gain_of_bader_electrons_with_the_hole": 0.28, "range_of_the_like_atoms'_initial-state_shifts_from_this_one_eV": [-0.19, 0.09], "correction_for_the_hole's_images_already_included_eV": 3.16}}, {"line": "In 3d5/2", "atom": "In5", "which_is": "surface In bonded to 4 O, and to 2 F of the species", "atoms_like_it_with_itself": 1, "bond_lengths_ang": {"O": [2.02, 2.08, 2.17, 2.26], "species F": [2.26, 2.31]}, "height_over_the_clean_face's_outermost_heavy_atom_ang": -1.3, "binding_energy_eV": {"r²SCAN": 449.88, "HSE06": 450.0, "PBEsol": 449.66}, "shifts": [{"from": "the substrate's own line", "eV": {"r²SCAN": 0.91, "HSE06": 0.94, "PBEsol": 0.84}, "initial-state_part_in_r²SCAN_eV": 0.57, "final-state_part_in_r²SCAN_eV": 0.34}], "in_r²SCAN": {"bader_charge_without_and_with_the_hole_e": [2.02, 2.48], "correction_for_the_hole's_images_already_included_eV": 2.69}}, {"line": "Zn 2p3/2", "atom": "Zn6", "which_is": "surface Zn bonded to 3 O, and to F of the species", "atoms_like_it_with_itself": 1, "bond_lengths_ang": {"O": [1.83, 1.9, 2.23], "species F": [2.06]}, "height_over_the_clean_face's_outermost_heavy_atom_ang": -1.2, "binding_energy_eV": {"r²SCAN": 1026.98, "HSE06": 1027.14, "PBEsol": 1026.79}, "shifts": [{"from": "the substrate's own line", "eV": {"r²SCAN": 1.13, "HSE06": 1.17, "PBEsol": 1.04}, "initial-state_part_in_r²SCAN_eV": 0.77, "final-state_part_in_r²SCAN_eV": 0.36}], "in_r²SCAN": {"bader_charge_without_and_with_the_hole_e": [1.34, 1.94], "correction_for_the_hole's_images_already_included_eV": 2.71}}, {"line": "O 1s", "atom": "O7", "which_is": "surface O bonded to Mo of the species", "atoms_like_it_with_itself": 1, "bond_lengths_ang": {"species Mo": [1.66]}, "height_over_the_clean_face's_outermost_heavy_atom_ang": 1.9, "rerun": "So r²SCAN and HSE06 were run again from r²SCAN's own ground state, which stops sooner, with less of that transfer, and those are the values here. Where a transfer is real, the first value may be the better one. PBEsol's correction for the images takes the new dipole too. At first r²SCAN gave 536.64 eV.", "doubt": "Its energy was slow to settle, probably as electrons drifted into a level that the hole pulls down. So every functional's value may include some or all of that transfer, and a measured line may be split, or lie higher. ", "binding_energy_eV": {"r²SCAN": 536.88, "HSE06": 537.16, "PBEsol": 536.74}, "shifts": [{"from": "the substrate's own line", "eV": {"r²SCAN": 2.33, "HSE06": 2.63, "PBEsol": 2.1}, "initial-state_part_in_r²SCAN_eV": 2.2, "final-state_part_in_r²SCAN_eV": 0.13}], "in_r²SCAN": {"bader_charge_without_and_with_the_hole_e": [-0.69, -0.46], "correction_for_the_hole's_images_already_included_eV": 2.93}}, {"line": "O 1s", "atom": "O8", "which_is": "surface O bonded to 2 H and 2 Zn", "atoms_like_it_with_itself": 1, "bond_lengths_ang": {"H": [0.99, 1.01], "Zn": [2.1, 2.23]}, "hydrogen_bonds": ["donated to O, 1.64 Å from the H", "donated to F, 1.65 Å from the H"], "height_over_the_clean_face's_outermost_heavy_atom_ang": -0.1, "binding_energy_eV": {"r²SCAN": 538.6, "HSE06": 538.64, "PBEsol": 538.41}, "shifts": [{"from": "the substrate's own line", "eV": {"r²SCAN": 4.05, "HSE06": 4.11, "PBEsol": 3.76}, "initial-state_part_in_r²SCAN_eV": 2.31, "final-state_part_in_r²SCAN_eV": 1.74}], "in_r²SCAN": {"bader_charge_without_and_with_the_hole_e": [-1.36, -0.91], "correction_for_the_hole's_images_already_included_eV": 2.83}}], "agreement_of_the_functionals": {"shifts_whose_sign_they_agree_on": 8, "shifts_whose_sign_they_disagree_on": 0, "their_mean_span": "0.21 eV, or 7% of the shifts' mean size"}, "clean_face's_top_atoms'_binding_energies_in_r²SCAN_eV": ["O bonded to H, Ga and In, 2.7 Å deep: 535.99", "O bonded to H, Ga and In, 0.3 Å deep: 537.20", "Zn bonded to 4 O, 1.8 Å deep: 1026.25", "In bonded to 5 O, 1.4 Å deep: 449.67", "O bonded to H and Ga, 0.0 Å deep: 536.09", "O bonded to H and Ga, 0.4 Å deep: 536.46", "O bonded to H and 2 Zn, 1.8 Å deep: 536.45", "O bonded to H, In and Zn, 0.5 Å deep: 535.83"], "structure": {"about": "In Å, with z along the outward normal. The atoms with lines are numbered, and the rest of the species and the slab's nearest atoms follow.", "cell_ang": [[10.829, 0.0, 0.0], [0.318, 10.751, 0.0], [0.0, 0.0, 25.0]], "atoms": ["Mo1 0.00 0.00 0.00", "F2 -1.22 0.88 -1.42", "F3 -0.63 -1.65 -1.08", "F4 -0.27 1.09 1.48", "In5 0.13 2.44 -2.46", "Zn6 -1.99 -2.55 -2.34", "O7 1.12 -0.97 0.75", "O8 -3.32 -1.10 -1.29", "F -1.70 -0.57 0.69", "F 1.11 -0.13 -1.65", "F 0.85 1.79 -0.42", "H -2.84 -0.88 -0.46", "H -4.29 -1.35 -1.11", "O -2.45 -4.25 -1.84", "O -1.87 -1.33 -3.79", "O 0.07 1.10 -3.97", "O -0.65 4.13 -1.52", "Zn -3.06 0.13 -2.97", "O 2.19 3.14 -2.43", "O -0.47 3.83 -4.14", "H 1.28 -2.34 -2.16", "Zn 0.12 -0.76 -3.65", "H 2.62 2.98 -1.59", "O -5.81 -1.85 -1.44", "O -2.70 1.93 -3.29", "H 0.34 7.03 -3.50", "O 1.01 -2.44 -3.08", "H -1.05 4.20 -0.66", "O -0.27 6.40 -3.95", "O -4.39 -3.15 -3.69", "Ga -4.21 -4.52 -2.45", "O -4.85 -0.15 -3.69", "Ga -5.55 -1.77 -3.26", "Ga -1.33 5.13 -3.00", "H -6.47 -1.25 -1.09"]}, "run_times": ["the ground state of a slab in VASP, in PBEsol and then r²SCAN and then HSE06, with its answer to a field (112 atoms): 2,542 s on 16 vCPUs (Intel Xeon).", "a core hole of a slab in VASP, in PBEsol and then r²SCAN and then HSE06, 8 runs (112 atoms): 1,257 to 2,174 s each on 16 vCPUs (AMD EPYC).", "a core hole of a slab in VASP, in r²SCAN and then HSE06, 2 runs (112 atoms): 2,033 to 2,437 s each on 16 vCPUs (AMD EPYC, Intel Xeon)."]}